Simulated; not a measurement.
{"formula": "OsCl6", "space_group": "P-31m", "property": "band gap", "method": {"name": "HSE06, without phonons or spin–orbit coupling", "program": "dft", "known_error": "In our tests HSE06 and r²SCAN disagreed on which magnets are half-metals, as on Co₂MnSi and Co₂FeSi, and we have no test of one spin's gap against measurement."}, "notes": ["HSE06 exaggerates a metal's splitting of the spins, and can make a half-metal of one that really has no such gap, or no moments.", "The calculation keeps the crystal's symmetry, so it could miss a gap that needs orbitals or charges to order, or atoms to pair.", "Spin–orbit coupling, which is left out, can open a gap in a partly filled 4d or 5d shell.", "The remaining notes are on the crystal's structure and ground state.", "The crystal's molecules are separate and have unpaired electrons, so the run could miss a gap that needs those to stay on their own molecules, or the molecules to distort or pair up.", "Without a U, r²SCAN+rVV10 can turn an insulating oxide or halide with moments into a metal.", "The magnetic orders were compared without spin–orbit coupling, which is strong on Os, and can change which is lowest.", "r²SCAN+rVV10 can give a metal moments that are too large, or that the real one lacks, and can choose the wrong order."], "caution": "The crystal's structure or ground state is in some doubt; see the notes after the results.", "structure": {"cell": {"a": 5.922, "c": 5.383}, "sites": [["Os", "1a", 0, 0, 0], ["Cl", "6k", 0.3146, 0, 0.2439]], "relaxed_in": "r²SCAN+rVV10", "starting_structure": "a calculated one, made by putting other elements into a structure from the Materials Project or the Crystallography Open Database and relaxing it with the learned potential PET-OMat"}, "values": {"band_gap_eV": 0.0, "gap_of_one_spin_eV": 1.25}, "ground_state": {"method": "r²SCAN+rVV10", "program": "dft", "energy_above_hull_meV_per_atom": 25, "band_gap_eV": 0.0, "band_gap_with_spin_orbit_eV": 0.0, "magnetic_order": "ferromagnetic"}, "notes_on_the_results": {"notes": ["It is a half-metal in HSE06: the minority spin has a gap of 1.25 eV, with the Fermi level about 0.5 eV above the gap's lower edge.", "In r²SCAN+rVV10 it is a half-metal too.", "The remaining notes are on the crystal's structure and ground state.", "The Os ions lie on a symmetry axis and, by a rough count from the net moment, may have their d level partly filled. Uniform strains that split it led to no clearly lower state, but no run started from a Jahn–Teller distortion that alternates from ion to ion. So r²SCAN+rVV10 could have missed a gap that needs such a distortion, or an order of the orbitals or charges."]}, "run_times": {"this_property": ["HSE06 single point with band energies, 2 runs (7 atoms, 96 k-points, bands at 10 k-points, spin-polarised): 38 to 54 s each on 16 vCPUs (Intel Xeon).", "PBEsol+U single point, 6 runs (7 atoms, 3×3×3 k-mesh, spin-polarised): 4 to 6 s each on 4 vCPUs (Intel Xeon), summing to 31 s.", "PBEsol+U search for the lowest filling of the orbitals (7 atoms, 3×3×3 k-mesh, spin-polarised, light settings): 17 s on 4 vCPUs (Intel Xeon).", "Together these used 28 vCPU-minutes."]}}